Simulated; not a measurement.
{"formula": "SrNiCr2O8", "space_group": "R-3", "property": "Bader charges", "method": {"name": "r²SCAN+U (U = 2.4 eV on Ni and 1 eV on Cr), with Bader's analysis of the density", "program": "our DFT code", "known_error": "In our tests on over 100 crystals, our DFT code's and VASP's mean charges of an element differed by 0.01 e in the median, and by about 0.3 e at most, in perchlorates, where our DFT code's match a calculation with all the electrons."}, "notes": ["A Bader charge is not an oxidation state: in a salt it's usually smaller, and in an alloy it also counts how the atoms share the space.", "Our own script averages the atoms' charges, and gives any maximum of the density on a bond between two like atoms of a non-metal or metalloid to those atoms.", "The remaining notes are on the crystal's structure and ground state.", "In our tests on oxides of divalent Mn or Ni, the gap in r²SCAN with a U was mostly too narrow, by up to 1.8 eV.", "r²SCAN+U can choose the wrong magnetic order, or give one to a crystal that really has none."], "caution": "The crystal's structure or ground state is in some doubt; see the notes after the results.", "structure": {"cell": {"a": 4.917, "c": 21.141}, "sites": [["Sr", "3a", 0, 0, 0], ["Ni", "3b", 0, 0, 0.5], ["Cr", "6c", 0, 0, 0.2458], ["O", "6c", 0, 0, 0.3233], ["O", "18f", 0.0095, 0.3504, 0.8903]], "relaxed_in": "r²SCAN+U (U = 2.4 eV on Ni and 1 eV on Cr)", "starting_structure": "a calculated one from the Alexandria database"}, "values": {"mean_charges_e": {"Sr": 1.71, "Ni": 1.46, "Cr": 2.17, "O": -0.94}, "mean_basin_volumes_Å3": {"Sr": 17.4, "Ni": 8.5, "Cr": 7.0, "O": 13.5}}, "ground_state": {"method": "r²SCAN+U", "program": "our DFT code", "energy_above_hull_meV_per_atom": 57, "magnetic_order": "ferromagnetic", "kind_of_order_is_decided_in_this_method": false}, "notes_on_the_results": {"notes": ["The remaining notes are on the crystal's structure and ground state.", "The magnetic order is undecided, since the lowest states are too close to rank with confidence."]}, "run_times": {"this_property": ["Our DFT code, r²SCAN+U single point with Bader charges (12 atoms, 256 k-points, spin-polarised): 17 s on 16 vCPUs (AMD EPYC)."]}}